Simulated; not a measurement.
{"formula": "Ag3NiCl8", "space_group": "C2/m", "property": "magnetic ground state among collinear orders", "method": {"name": "r²SCAN+U+rVV10 (U = 2.4 eV on Ni)", "program": "dft", "known_error": "On oxides and halides with a U in our tests, it told rightly whether a magnet has a net moment or is an antiferromagnet in 158 of 184, missed measured ordered moments by 0.3 μB on average, and gave an order to 10 of 11 that really have none. Its competing phases and elements may have used any of our builds. Put on one zero, their energies agreed within 0.13 meV per atom in nine of ten, but about one magnetic run in fifty ended in another state."}, "notes": ["The moments are spins alone, and a site's is that within a sphere whose radius is about 0.4 of its atom's shortest bond.", "A label such as Ag1 counts that element's sites, in the structure's order."], "caution": "Some of these results are doubtful; see the notes after them.", "structure": {"cell": {"a": 13.603, "b": 7.07, "c": 6.874, "beta": 124.26}, "sites": [["Ag", "2a", 0, 0, 0], ["Ag", "4e", 0.25, 0.25, 0], ["Ni", "2b", 0, 0.5, 0], ["Cl", "4i", 0.2652, 0, 0.2606], ["Cl", "4i", 0.2788, 0, 0.7736], ["Cl", "8j", 0.0105, 0.255, 0.2518]], "relaxed_in": "r²SCAN+U+rVV10 (U = 2.4 eV on Ni)", "starting_structure": "a calculated one from the Alexandria database"}, "values": {"magnetic_order": "antiferromagnetic", "kind_of_order_is_decided_in_this_method": true, "net_moment_μB_per_formula_unit": 0.0, "site_moments_μB": {"Ag1": [0.34, -0.34], "Ag2": [0.36, -0.36], "Ni": [1.68, -1.68], "Cl1": [0.23, -0.23], "Cl2": [0.25, -0.25], "Cl3": [0.15, -0.15]}, "list_of_orders": [{"order": "the ground state's order (spins opposed in none of the Ag2–Ag2 pairs at 3.53 Å, none of the Ag2–Ni pairs at 3.84 Å, all at 6.01 Å and all of the Ag2–Ag2 pairs at 6.39 Å)", "energy_meV_per_magnetic_atom": -6.6}, {"order": "spins opposed in none of the Ag2–Ag2 pairs at 3.53 Å, half of the Ag2–Ni pairs at 3.84 Å, half at 6.01 Å and none of the Ag2–Ag2 pairs at 6.39 Å", "energy_meV_per_magnetic_atom": -1.3}, {"order": "spins opposed in half of the Ag2–Ag2 pairs at 3.53 Å, 1/4 of the Ag2–Ni pairs at 3.84 Å, 3/4 at 6.01 Å and half of the Ag2–Ag2 pairs at 6.39 Å", "energy_meV_per_magnetic_atom": -1.3}, {"order": "parallel spins", "energy_meV_per_magnetic_atom": 0}, {"order": "spins opposed in all of the Ag2–Ag2 pairs at 3.53 Å, half of the Ag2–Ni pairs at 3.84 Å, half at 6.01 Å and all of the Ag2–Ag2 pairs at 6.39 Å", "energy_meV_per_magnetic_atom": 17.2}]}, "ground_state": {"method": "r²SCAN+U+rVV10", "program": "dft", "energy_above_hull_meV_per_atom": 16}, "notes_on_the_results": {"notes": ["By their coarse meshes of k-points, the list's energies can be several meV off.", "Spins are parallel out to 3.83 Å, and opposed in all of the Ag2–Ni pairs at 5.97 Å and in none at 6.30 Å. That leaves out the Ag atoms with smaller moments. The spins form alternating (001) layers, 5.7 Å apart.", "This is the lowest state found from 25 collinear starts. The list's distances and energies, per magnetic atom, are from rougher runs with fewer k-points, on the structure relaxed from parallel spins. With the two compared states relaxed and with the full k-points, this state lies 8.0 meV per magnetic atom below parallel spins. The list leaves out further states, from +4.2 up. The atoms that count as magnetic here are 2/3 of the Ag and all of the Ni.", "The electrons with a U may settle in several states, and this is the lowest that a search found in this cell.", "The crystal comes out as a metal with its U, which suits insulators: a U favours moments, and an order of charges or orbitals that would open a gap can be missed."]}}